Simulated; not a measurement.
{"formula": "Nb5Ga3", "space_group": "I4/mcm", "property": "relaxed structure and ground state", "method": {"name": "r²SCANh", "program": "dft", "in_general": "The crystal is relaxed with density functional theory in a plane-wave PAW code, using r²SCANh, a hybrid of r²SCAN with a tenth of exact exchange, with spin. DFT starts from a learned potential's guess (PET-MAD or PET-OMat) where that lies near the starting structure, and from the starting structure too where the guess goes far. A few collinear magnetic orders are tried wherever a moment survives, and the relaxation keeps the starting symmetry unless such an order lowers it. All this is at 0 K, for perfectly ordered crystals, without zero-point energy, spin–orbit coupling, a Hubbard U or long-range dispersion forces. Here r²SCAN relaxes each crystal first and searches its magnetic orders. r²SCANh then relaxes it again on a coarser k-mesh, and its energy is corrected to the usual mesh by the change that r²SCAN shows between the two. That leaves an error of about 2 meV per atom in an insulator, and up to 20 in a metal. Where both functionals give a crystal no moments and a gap of over 0.15 eV, and r²SCAN shows that the coarser mesh displaces its structure, that is corrected in the same way."}, "notes": ["r²SCANh began from r²SCAN's result, and ran on a coarser k-mesh. Its energy is corrected to the usual mesh by the change that r²SCAN shows between the two, which in a metal leaves it uncertain by 5 to 20 meV per atom."], "structure": {"cell": {"a": 10.304, "c": 5.047}, "sites": [["Nb", "4b", 0, 0.5, 0.25], ["Nb", "16k", 0.0753, 0.2206, 0], ["Ga", "4a", 0, 0, 0.25], ["Ga", "8h", 0.1655, 0.6655, 0]], "relaxed_in": "r²SCANh", "starting_structure": "a calculated one from the Alexandria database", "before_relaxation": {"space_group": "I4/mcm", "cell": {"a": 10.311, "c": 5.068}, "sites": [["Nb", "4b", 0, 0.5, 0.25], ["Nb", "16k", 0.0754, 0.2207, 0], ["Ga", "4a", 0, 0, 0.25], ["Ga", "8h", 0.1652, 0.6652, 0]]}}, "values": {"volume_Å3_per_atom": 16.75, "density_g_per_cm3": 8.35, "formation_energy_eV_per_atom": -0.456, "band_gap_eV": 0.0, "magnetic_order": "none"}, "notes_on_the_results": {"notes": ["Relaxed Nb₅Ga₃: space group I4/mcm, 16 atoms in the primitive cell, 16.75 Å³ per atom, 8.35 g/cm³", "Neighbours: Nb1 has 10 Nb (2 at 2.52 and 8 at 3.24 Å) and 4 Ga at 2.72 Å. Nb2 has 6 Ga at 2.71 to 2.93 Å and 9 Nb at 2.96 to 3.40 Å. Ga1 has 2 Ga at 2.52 Å and 8 Nb at 2.71 Å. Ga2 has 10 Nb at 2.72 to 2.93 Å.", "Formation energy: −0.456 eV per atom, from bcc Nb (space group Im-3m) and α-Ga (space group Cmce).", "Magnetism: no moments. No lower state with moments came from a search in r²SCAN, or from a start with high spins in r²SCANh.", "r²SCAN had relaxed the crystal to 16.81 Å³ per atom.", "Band gap (r²SCANh): none, so it is a metal."]}, "run_times": {"this_calculation": ["The learned potential PET-MAD, first guess at the structure, which DFT may not use (16 atoms): 9 s on 4 vCPUs (Intel Xeon).", "r²SCAN single point, 8 runs (16 atoms): from 6 s (45 k-points) to 20 s (160 k-points, spin-polarised, light settings) on 4 vCPUs (AMD EPYC), summing to 2.0 min.", "r²SCAN single point, 5 runs (spin-polarised, light settings): from 10 s to 19 s (both of those: 16 atoms, 160 k-points) on 16 vCPUs (AMD EPYC), summing to 76 s.", "r²SCAN relaxation (16 atoms, 160 k-points, 5 steps): 42 s on 16 vCPUs (Intel Xeon).", "r²SCANh single point, 3 runs (16 atoms, 45 k-points): from 84 s to 5.8 min (spin-polarised) on 16 vCPUs, summing to 11 min.", "r²SCANh relaxation (16 atoms, 45 k-points, 4 steps): 3.3 min on 16 vCPUs (Intel Xeon).", "Together these used 4.6 vCPU-hours."]}}